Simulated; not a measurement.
{"material": "amorphous Hf₄₁Zr₃₂Al₂₇ oxide", "nominal_atomic_percent": {"Al": 9.42, "Hf": 14.31, "O": 65.1, "Zr": 11.17}, "how_its_cells_were_made": "The learned potential PET-MAD-S 1.6 cooled 6 melts of about 101 atoms (starting temperature 4200 to 4400 K) at 92 to 98 K/ps, with its pressure corrected to DFT's, to 45% of their starting temperature, and then to 300 K in a few ps. VASP, in r²SCAN+rVV10 without spin, then relaxed each glass's atoms and volume at 0 K. Springs kept the hot anions from pairing. So fast a quench leaves more disorder than a real glass has, and the composition may really crystallise or unmix.", "cells": 6, "density": {"method": "The volume that VASP's r²SCAN+rVV10 gave after the learned potential's quench.", "known_error": "It was 4% from the measured density (root mean square) in 45 oxide glasses and dense films.", "g_per_cm3": 6.78}, "thermal_conductivity": {"method": "Calculated by the harmonic theory of Allen and Feldman, in r²SCAN+rVV10 without spin, by our plane-wave PAW DFT code. That relaxed each cell's atoms again at its volume, to 0.003 eV/Å, and found its force constants by perturbation theory, at 500 eV and Γ. They were interpolated to 4×4×4 wavevectors, with the long-ranged forces of the Born charges. A mode's diffusivity sums its couplings to the others by the heat flux, and we gave that sum's delta function a Gaussian's standard deviation of 1.2 to 1.3 meV, which is four spacings of the lower half of the modes. The modes have Bose–Einstein statistics, and the structure is frozen at every temperature. Anharmonicity, the long free paths of sound waves, any electrons' heat and a film's interfaces are left out.", "known_error": "It usually reads low, and it failed its check on films. For about 55 bulk oxide glasses at room temperature, it gave a median 0.8 of the measured value, and 0.65 to 1.1 for eight in ten. About a quarter of those were measured as diffusivities, which we multiplied by our own heat capacities. For 19 oxide and nitride films the median was 0.8 too, but that range was 0.5 to 1.6, and it predicted the changes between one laboratory's films no better than assuming none. In–Zn and In–Ga–Zn oxides read 0.45 to 0.75, and no oxide of Hf or Zr could be checked. Other temperatures are nearly unchecked, and the cold values can be much lower still, as Si₃N₄'s was at 100 K.", "numerical_tests": "In tests on three to fourteen oxide cells each, other k-points, a higher cutoff or HSE06 moved the value at 300 K by under 2%. Twice the atoms moved Al₂O₃'s by 2%, and SiO₂'s by −1 ± 8%. VASP's force constants, with our own sum, agreed within 3% in two cells.", "at_300_k_w_per_m_k": 0.921, "its_standard_error_over_the_cells": 0.01, "by_cell_at_300_k_w_per_m_k": {"1": 0.902, "2": 0.9, "3": 0.964, "4": 0.953, "5": 0.888, "6": 0.92}, "thermal_diffusivity_at_300_k_mm2_per_s": 0.362, "by_temperature_w_per_m_k": {"100 K": 0.412, "150 K": 0.596, "200 K": 0.739, "250 K": 0.844, "300 K": 0.921, "400 K": 1.02, "500 K": 1.07, "600 K": 1.11}}, "minimum_thermal_conductivity": {"method": "Cahill and Pohl's formula, for comparison, with the speeds of sound from Voigt's averages of VASP's r²SCAN+rVV10 elastic constants. For those a learned potential proposed how the ions follow a strain.", "known_error": "For about 75 oxides and nitrides, the value at 300 K was a median 1.0 times the measured one, and 0.7 to 1.6 for eight in ten. Such cells' Young's moduli average about a fifth under the measured ones, so the speeds are probably a tenth low.", "longitudinal_and_transverse_speeds_km_per_s": [5.51, 2.9], "at_300_k_w_per_m_k": 1.1, "at_high_temperature_w_per_m_k": 1.2}, "thermodynamics": {"method": "Our harmonic sums over the same r²SCAN+rVV10 modes of our DFT code, at constant volume.", "known_error": "They weren't checked against measurements. They leave out anharmonicity, expansion, the glass transition and the configurational entropy.", "heat_capacity_j_per_g_k": {"100 K": 0.14, "150 K": 0.221, "200 K": 0.287, "250 K": 0.338, "300 K": 0.375, "400 K": 0.424, "500 K": 0.452, "600 K": 0.469}, "vibrational_entropy_at_300_k_j_per_k_and_mole_of_atoms": 17.9, "zero_point_energy_mev_per_atom": 73.5}, "vibrations": {"method": "Our sums over the same harmonic r²SCAN+rVV10 modes and Allen–Feldman diffusivities of our DFT code, with the cells pooled. A participation ratio is 1 where all atoms share a mode's energy equally.", "known_error": "They weren't checked against measurements. In four cells of various glasses, VASP's wavenumbers agreed within about 5 cm⁻¹ (root mean square). So small a cell describes the lowest band poorly, and overstates a localised mode's participation ratio.", "columns": ["per cent of the modes", "their mean diffusivity in mm²/s", "per cent of the conductivity at 300 K", "their mean participation ratio at Γ", "per cent of the infrared intensity at Γ, by the Born charges of every cell"], "by_wavenumber_per_cm": {"0 to 50": [1.2, 1.041, 4.5, 0.14, 0.1], "50 to 100": [5.8, 0.533, 11.6, 0.2, 0.7], "100 to 150": [8.2, 0.429, 13.0, 0.24, 1.3], "150 to 200": [8.0, 0.389, 11.1, 0.33, 2.7], "200 to 250": [7.8, 0.347, 9.3, 0.39, 6.4], "250 to 300": [7.7, 0.326, 8.2, 0.4, 7.6], "300 to 350": [7.3, 0.318, 7.2, 0.41, 11.2], "350 to 400": [7.4, 0.315, 6.8, 0.4, 11.6], "400 to 450": [7.3, 0.325, 6.4, 0.38, 11.8], "450 to 500": [7.1, 0.316, 5.6, 0.36, 11.3], "500 to 550": [6.7, 0.307, 4.7, 0.35, 10.2], "550 to 600": [5.7, 0.295, 3.5, 0.34, 7.9], "600 to 650": [4.7, 0.284, 2.5, 0.31, 5.4], "650 to 700": [4.0, 0.281, 1.9, 0.29, 3.7], "700 to 750": [3.9, 0.293, 1.7, 0.27, 2.6], "750 to 800": [3.4, 0.252, 1.2, 0.22, 2.4], "800 to 850": [2.4, 0.181, 0.5, 0.13, 1.5], "850 to 900": [1.0, 0.11, 0.1, 0.05, 1.1], "900 to 950": [0.3, 0.052, 0.0, 0.03, 0.4], "1050 to 1100": [0.1, 0.016, 0.0, 0.02, 0.1]}}, "dielectric_response": {"method": "Perturbation theory in r²SCAN+rVV10 by our DFT code, on a shifted 2×2×2 mesh, with the ions' part from the harmonic modes at Γ. One soft mode can dominate that part in a cell, so these are medians over every cell.", "known_error": "These weren't themselves checked against measurements. In 356 oxide cells both constants were a median 2% above those of a method in VASP, whose static constant erred by about 25% against measured oxides. That one was 1.6 to 1.8 times too high for five of nine films with much La or Zr, and only 0.4 to 0.6 of the four highest measured constants, those of Nb₂O₅, SrTa₂O₆, LaLuO₃ and a bismuth borate.", "electronic_dielectric_constant": 4.16, "static_dielectric_constant": 18.1, "mean_born_charges_e": {"Al": 3.04, "Hf": 4.94, "O": -2.38, "Zr": 5.0}}, "run_times": ["r²SCAN+rVV10 relaxation, perturbation theory with a field and Allen–Feldman sums in our DFT code, 6 runs (98 to 103 atoms): 633 to 767 s each on 16 vCPUs (AMD EPYC)."]}